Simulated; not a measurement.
{"formula": "Mn3B7O13I", "space_group": "F-43c", "property": "effective masses", "method": {"name": "r²SCAN+U without spin–orbit coupling or phonons, as the bare bands' conductivity masses, averaged over each edge's carriers at 300 K", "program": "The DFT code and BoltzTraP2 26.3.1"}, "notes": ["The distance to the next band is the least at one k-point, among the states within 0.1 eV of the edge.", "The masses are averaged over magnetic domains.", "Spin–orbit coupling on its heavy atoms can change the masses markedly.", "The moments are held in their order, which a real crystal may have lost at 300 K. Another order, even of nearly the same energy, can halve or double a heavy mass.", "These masses can depend strongly on the U, and with the same U two codes differed by a quarter in one of our tests. Real carriers in such a crystal may hop as small polarons, which are left out.", "Coordinates of k are in the reciprocal axes of the conventional cell.", "The remaining notes are on the crystal's structure and ground state.", "In our tests on oxides of divalent Mn or Ni, the gap in r²SCAN with a U was mostly too narrow, by up to 1.8 eV.", "r²SCAN+U can choose the wrong magnetic order, or give one to a crystal that really has none."], "caution": "Some of these results are doubtful; see the notes after them.", "values": {"electron_mass_mₑ": 13, "electron_density_of_states_mass_mₑ": 13, "effective_density_of_conduction_states_at_300_K_per_cm3": 1.2e+21, "conduction_bottom_at": "near k = (0.33, 0.33, 0.33)", "distance_to_the_next_conduction_band_of_its_spin_eV": 0.0, "hole_mass_mₑ": 21, "hole_density_of_states_mass_mₑ": 15, "effective_density_of_valence_states_at_300_K_per_cm3": 1.5e+21, "valence_top_at": "X", "distance_to_the_next_valence_band_of_its_spin_eV": 0.0}, "structure": {"cell": {"a": 12.321}, "sites": [["Mn", "24c", 0, 0.25, 0.25], ["B", "24d", 0.25, 0, 0], ["B", "32e", 0.0794, 0.0794, 0.0794], ["O", "8a", 0, 0, 0], ["O", "96h", 0.022, 0.0938, 0.1798], ["I", "8b", 0.25, 0.25, 0.25]], "relaxed_in": "r²SCAN+U (U = 1.7 eV on Mn)", "starting_structure": "a calculated one from the Materials Project"}, "ground_state": {"method": "r²SCAN+U", "program": "dft", "energy_above_hull_meV_per_atom": 0, "magnetic_order": "antiferromagnetic"}, "notes_on_the_results": {"on_the_method": {"known_error": "We have no test on magnets or on bands as narrow as its electrons' and holes', whose masses depend strongly on the functional and the U, and whose real carriers often hop as small polarons."}}, "run_times": {"this_property": ["r²SCAN+U single point with band energies, 5 runs (48 atoms, 5×5×5 k-mesh, spin-polarised): from 45 s (bands at 1 k-point) to 9.9 min (bands at 320 k-points) on 16 vCPUs, summing to 26 min.", "BoltzTraP2, band interpolation and Boltzmann transport (48 atoms, 22 bands, 172 irreducible k-points): 5 s on 4 vCPUs (AMD EPYC).", "Together these used 6.9 vCPU-hours."]}}